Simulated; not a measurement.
{"series": "Pt adatoms on Mo(110), under strain", "what_changes": "the biaxial strain", "about": "These values are gathered from the members' own records, and the series may have further members that aren't given here. A pair of members is compared in the methods that have both. The methods disagree on it if two put it in opposite orders, each by more than any stated margin, and it's otherwise too close to tell if one is within that margin. Signs are counted likewise. A percentage is null where the mean size is within the margin. Agreement between methods doesn't show that they're right.", "quantities": [{"quantity": "barrier for hopping, in the easiest direction, in eV", "methods_and_checks": [{"for": ["3% of biaxial compression", "1.5% of biaxial compression", "1.5% of biaxial tension", "3% of biaxial tension"], "about": "Plane-wave PAW in the DFT code. Sites and paths were searched on a learned potential that was corrected to each member's first method, and were converged in every semilocal one, while any hybrid's values are single points. A barrier for hopping is the highest saddle on the lowest route that was found from the adatom's lowest site to a copy of it, less that site's energy. On flat faces, mostly of metals, r²SCAN+rVV10's barriers have a median error of 26% against 87 measurements, which misses our mark of 20%. No strained, capped, alloyed or partly covered metal was among them."}, {"for": ["no strain"], "about": "Plane-wave PAW in the DFT code. Sites and paths were searched on a learned potential that was corrected to each member's first method, and were converged in every semilocal one, while any hybrid's values are single points. A barrier for hopping is the highest saddle on the lowest route that was found from the adatom's lowest site to a copy of it, less that site's energy. On flat faces, mostly of metals, r²SCAN+rVV10's barriers have a median error of 26% against 87 measurements, which misses our mark of 20%."}], "members": [{"member": "3% of biaxial compression", "r²SCAN+rVV10": 0.6, "PBEsol": 0.596, "RPBE": 0.516}, {"member": "1.5% of biaxial compression", "r²SCAN+rVV10": 0.594, "PBEsol": 0.591, "RPBE": 0.508}, {"member": "no strain", "r²SCAN+rVV10": 0.583, "PBEsol": 0.586, "RPBE": 0.5}, {"member": "1.5% of biaxial tension", "r²SCAN+rVV10": 0.57, "PBEsol": 0.579, "RPBE": 0.489}, {"member": "3% of biaxial tension", "r²SCAN+rVV10": 0.553, "PBEsol": 0.568, "RPBE": 0.471}], "agreement": {"margin": 0.02, "all methods": {"on_each_member's_sign": {"agree": 5, "disagree": 0}, "on_each_pair's_order": {"agree": 2, "disagree": 0, "too_close_to_tell": 8}}, "PBEsol against r²SCAN+rVV10": {"on_each_member's_sign": {"agree": 5, "disagree": 0}, "on_each_pair's_order": {"agree": 2, "disagree": 0, "too_close_to_tell": 8}, "mean_difference": 0.004, "mean_absolute_difference_as_percent_of_the_mean_size": 1.2, "mean_absolute_difference_in_changes_between_members_as_percent_of_their_mean_size": 42.4}, "RPBE against r²SCAN+rVV10": {"on_each_member's_sign": {"agree": 5, "disagree": 0}, "on_each_pair's_order": {"agree": 4, "disagree": 0, "too_close_to_tell": 6}, "mean_difference": -0.0832, "mean_absolute_difference_as_percent_of_the_mean_size": 14.3, "mean_absolute_difference_in_changes_between_members_as_percent_of_their_mean_size": 10.2}}}, {"quantity": "adsorption energy, in eV", "methods_and_checks": ["Plane-wave PAW in the DFT code. Sites and paths were searched on a learned potential that was corrected to each member's first method, and were converged in every semilocal one, while any hybrid's values are single points. An adsorption energy is from the clean slab and the free atom, and is negative where the atom binds. Against 26 measured adsorption energies of metal atoms, nearly all on metals, r²SCAN+rVV10's median error is 26% (0.53 eV; always guessing the measured median gives 15%), and it binds too strongly in 21. That misses our mark of 10%."], "members": [{"member": "3% of biaxial compression", "r²SCAN+rVV10": -6.632, "PBEsol": -6.872, "RPBE": -5.67}, {"member": "1.5% of biaxial compression", "r²SCAN+rVV10": -6.667, "PBEsol": -6.897, "RPBE": -5.689}, {"member": "no strain", "r²SCAN+rVV10": -6.681, "PBEsol": -6.913, "RPBE": -5.699}, {"member": "1.5% of biaxial tension", "r²SCAN+rVV10": -6.71, "PBEsol": -6.946, "RPBE": -5.725}, {"member": "3% of biaxial tension", "r²SCAN+rVV10": -6.738, "PBEsol": -6.978, "RPBE": -5.745}], "agreement": {"margin": 0.02, "all methods": {"on_each_member's_sign": {"agree": 5, "disagree": 0}, "on_each_pair's_order": {"agree": 7, "disagree": 0, "too_close_to_tell": 3}}, "PBEsol against r²SCAN+rVV10": {"on_each_member's_sign": {"agree": 5, "disagree": 0}, "on_each_pair's_order": {"agree": 9, "disagree": 0, "too_close_to_tell": 1}, "mean_difference": -0.236, "mean_absolute_difference_as_percent_of_the_mean_size": 3.5, "mean_absolute_difference_in_changes_between_members_as_percent_of_their_mean_size": 11.0}, "RPBE against r²SCAN+rVV10": {"on_each_member's_sign": {"agree": 5, "disagree": 0}, "on_each_pair's_order": {"agree": 7, "disagree": 0, "too_close_to_tell": 3}, "mean_difference": 0.98, "mean_absolute_difference_as_percent_of_the_mean_size": 14.7, "mean_absolute_difference_in_changes_between_members_as_percent_of_their_mean_size": 27.1}}}]}